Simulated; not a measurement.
{"formula": "CeBrCl2", "space_group": "P2_1/m", "property": "magnetic ground state among collinear orders", "method": {"name": "r²SCAN+U (U = 1 eV on Ce)", "program": "dft", "known_error": "On oxides and halides of Ce and uranium we have tested it on only two measured magnets, which are too few to give its error."}, "notes": ["The moments are spins alone, and a site's is that within a sphere whose radius is about 0.4 of its atom's shortest bond.", "In our tests on UO₂, CeO₂ and CeF₃, the gap in r²SCAN+U was about 1 to 3 eV too narrow (against the measured gaps in Chen and Kaltsoyannis, J. Phys. Chem. C 126, 11426, 2022; Lukens et al., Chemical Science, 2023; and Itoh et al., Journal of Luminescence, 2009)."], "caution": "Some of these results are doubtful; see the notes after them.", "values": {"magnetic_order": "ferromagnetic", "kind_of_order_is_decided_in_this_method": false, "net_moment_μB_per_formula_unit": 1.0, "magnetisation_T": 0.1, "site_moments_μB": {"Ce": 0.99}, "list_of_orders": [{"order": "spins opposed in all of the Ce–Ce pairs at 4.35 Å, half at 4.85 Å, half at 4.89 Å, half at 5.11 Å and none at 7.46 Å", "energy_meV_per_magnetic_atom": -0.2}, {"order": "spins opposed in all of the Ce–Ce pairs at 4.35 Å, half at 4.85 Å, half at 4.89 Å, half at 5.11 Å and all at 7.46 Å", "energy_meV_per_magnetic_atom": -0.1}, {"order": "parallel spins", "energy_meV_per_magnetic_atom": 0}, {"order": "spins opposed in none of the Ce–Ce pairs at 4.35 Å, none at 4.85 Å, none at 4.89 Å, all at 5.11 Å and none at 7.46 Å", "energy_meV_per_magnetic_atom": 0.0}]}, "structure": {"cell": {"a": 7.461, "b": 4.355, "c": 7.726, "beta": 117.36}, "sites": [["Ce", "2e", 0.1705, 0.25, 0.3366], ["Br", "2e", 0.7833, 0.25, 0.9213], ["Cl", "2e", 0.1008, 0.25, 0.6858], ["Cl", "2e", 0.5967, 0.25, 0.4042]], "relaxed_in": "r²SCAN+U (U = 1 eV on Ce)", "starting_structure": "a calculated one from the Open Quantum Materials Database"}, "ground_state": {"method": "r²SCAN+U", "program": "dft", "energy_above_hull_meV_per_atom": 0}, "notes_on_the_results": {"notes": ["By their coarse meshes of k-points, the list's energies can be several meV off.", "The lowest orders that were compared lie within 1 meV per magnetic atom of each other, so in this method the crystal would order only below about 10 K, if at all, unless other pairs of spins couple more strongly.", "The magnetic order is undecided, since the lowest states are too close to rank with confidence. One of them has opposed spins and no net moment, and the values are for another.", "No state is clearly lower than this one, of those found from 11 collinear starts. The list's distances and energies, per Ce, are from rougher runs with fewer k-points, on the structure relaxed from parallel spins. With the full k-points, and relaxed only where that promised a gain, the best other state lies 0.2 meV per Ce lower. That is so slight that parallel spins are shown by convention. The gap depends on the order: in r²SCAN+U and on the same k-points, another state, with opposed spins and no net moment, has a gap that is 0.08 eV wider. The list leaves out further states, from 0.0 up.", "The electrons with a U may settle in several states, and this is the lowest that a search found in this cell. The orbitals with a U have less symmetry than the starting structure, and the atoms were free to follow. The moment on Ce is the spin alone, without the orbital moment, which opposes the spin and is usually larger. A run that starts from free atoms' orbitals, with high parallel spins, ends instead in another insulating state. That lies 37 meV per atom above the lowest state that a search of the orbitals finds, with both on a starting guess that a learned potential had relaxed and DFT hadn't."]}}